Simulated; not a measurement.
{"formula": "Na3NdSm2S6", "space_group": "C2/m", "property": "orbital make-up of the electronic states", "method": {"name": "r²SCAN, with Löwdin's projections of the states", "program": "our DFT code", "known_error": "In our tests on 61 crystals, our DFT code and VASP agreed within 0.05 eV on a centre and 1 point on a share nine times in ten, but another choice of orbitals often changes a share by 10 to 60% of itself, and typically moves a centre by 0.1 eV, or by 0.3 for an early metal's d and 0.7 for a metal's p."}, "notes": ["Our DFT code projects the states on free atoms' orbitals, made orthogonal by Löwdin's method, and our own script averages over energy, so counts and shares are approximate.", "A shell's centre is the mean energy of the middle 80% of its filled states, over all its element's atoms, and its marks are the means around their 10% and 90% points. Its count includes its share of the bonds, so a formally empty shell has one too.", "Energies are from the valence-band top, and states are counted down to −17 eV. A shell may have gaps between its marks, so its centre is a mean and needn't be a level. Weight in a distant band can pull a mark far out, and the centre too.", "The shares of the highest filled and the lowest empty state are means over any states that are degenerate with them. Those within 0.3 eV can differ, since a flatter band nearby can outweigh that state.", "The rest of the states lies in shells that aren't named, such as most elements' outer s, or in no orbital, as between the atoms. Most metals' empty p shells aren't projected on, so their neighbours' counts and shares take in part of that weight.", "The d shells of Nd and Sm are wide enough to take in part of the neighbours' states, so their weight in the filled states can be too high.", "The remaining notes are on the crystal's structure and ground state.", "Nd and Sm are calculated as trivalent, with their 4f electrons held in the core, so those moments and levels are left out. Their PAW files are pslibrary's, regenerated with an added f projector that was set by agreement with VASP.", "Sm's empty 4f level may really lie below the conduction band, and narrow the gap.", "The gap in r²SCAN is usually too narrow, unless a real 4f level lies inside it."], "values": {"filled_shells": {"Nd 5d": {"electrons_per_atom": 1.8, "centre_eV": null, "lower_mark_eV": null, "upper_mark_eV": -1.0}, "Sm 5d": {"electrons_per_atom": 1.8, "centre_eV": null, "lower_mark_eV": null, "upper_mark_eV": -1.0}, "S 3p": {"electrons_per_atom": 4.9, "centre_eV": -1.35, "lower_mark_eV": -2.4, "upper_mark_eV": -0.4}}, "shares_within_0.3_eV_of_the_valence_band_top_percent": {"S 3p": 96, "Sm 5d": 1, "Nd 5d": 1, "the rest": 2}, "shares_within_0.3_eV_of_the_conduction_band_bottom_percent": {"Sm 5d": 51, "Nd 5d": 29, "S 3p": 10, "the rest": 10}, "shares_of_the_highest_filled_state_percent": {"S 3p": 99, "the rest": 1}, "shares_of_the_lowest_empty_state_percent": {"Sm 5d": 53, "Nd 5d": 29, "S 3p": 8, "the rest": 10}}, "structure": {"cell": {"a": 7.073, "b": 12.25, "c": 7.046, "beta": 109.55}, "sites": [["Na", "2a", 0, 0, 0], ["Na", "4g", 0, 0.3333, 0], ["Nd", "2d", 0, 0.5, 0.5], ["Sm", "4h", 0, 0.1667, 0.5], ["S", "4i", 0.2412, 0, 0.7339], ["S", "8j", 0.2462, 0.3316, 0.7334]], "relaxed_in": "r²SCAN", "starting_structure": "a calculated one from the Alexandria database"}, "ground_state": {"method": "r²SCAN", "program": "our DFT code", "energy_above_hull_meV_per_atom": 1, "magnetic_order_without_4f_moments": "none"}, "notes_on_the_results": {"notes": ["Part of Nd 5d lies far down, among the s bands, which pull its lower mark down to −10.5 eV, and can pull its centre too, which comes out at −2.61 eV, so neither is given as a value.", "Part of Sm 5d lies far down, among the s bands, which pull its lower mark down to −10.6 eV, and can pull its centre too, which comes out at −2.62 eV, so neither is given as a value."]}, "run_times": {"this_property": ["Our DFT code, r²SCAN single point with density of states (12 atoms, 100 k-points, 900-point k-mesh for the density of states): 38 s on 16 vCPUs (Intel Xeon)."]}}